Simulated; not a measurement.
{"series": "on hydroxylated hexagonal La₂O₃(0001), with 10.0 OH per nm²: first M(NMe₂)₄ binds at O–H and loses NMe₂ as HNMe₂; and in this step H₂O replaces the grafted group's NMe₂ with OH, releasing HNMe₂", "what_changes": "the central atom M", "about": "These values are gathered from the members' own records, and the series may have further members that aren't given here. A pair of members is compared in the methods that have both. The methods disagree on it if two put it in opposite orders, each by more than any stated margin, and it's otherwise too close to tell if one is within that margin. Signs are counted likewise. A percentage is null where the mean size is within the margin. Agreement between methods doesn't show that they're right.", "quantities": [{"quantity": "the adsorption energy, in eV", "methods_and_checks": ["Plane-wave PAW DFT on slabs in the DFT code, with no zero-point terms. A learned potential proposed the structures, r²SCAN+rVV10 converged them, and any other method is a single point on those. This sort of step missed our check against measurements. Against 4 measured apparent activation energies, of silanes with silica's OH and of water with Al–CH₃, with zero-point terms added, r²SCAN+rVV10 was off by 0.27 eV on average (31% of their mean size), and too low in 2. On the same structures the error was 0.26 eV (30%) in HSE06-D3(BJ), 0.28 eV (33%) in rev-vdW-DF2, 0.48 eV (56%) in RPBE. Of 5 differences over 0.3 eV between those cases, r²SCAN+rVV10 had the right sign in 3, and was off by 0.45 eV (55%) on average. One reference was measured in supercritical CO₂, and one is our slope through two measured rates. No barrier of a metal precursor, or on a nitride, was checked. As a rough test of energies, one molecule's ligand exchanges in r²SCAN+rVV10 released this share of a whole cycle's measured heat, which includes the film's condensation: 72% for Al₂O₃. RPBE has no dispersion term, so can put a state that dispersion binds, as it does a large adsorbed molecule, far too high. The methods' agreement is therefore also counted without it."], "members": [{"member": "Hf", "note": "Its own record lists a doubt. In its adsorbed state a bond of the surface's own has already changed. Its path starts with one bond already parted, for which no saddle was located. Its barrier is out of a deeper well, in which a bond has already changed.", "r²SCAN+rVV10": -0.93, "HSE06-D3(BJ)": -0.88, "rev-vdW-DF2": -0.81, "RPBE": -0.33, "ωB97M-V": -0.87}, {"member": "Ti", "note": "Its own record lists a doubt.", "r²SCAN+rVV10": -0.74, "HSE06-D3(BJ)": -0.63, "rev-vdW-DF2": -0.57, "RPBE": -0.03, "ωB97M-V": -0.68}, {"member": "Zr", "note": "Its own record lists a doubt. In its adsorbed state a bond of the surface's own has already changed. Its path starts with one bond already parted, for which no saddle was located. Its barrier is out of a deeper well, in which a bond has already changed.", "r²SCAN+rVV10": -0.93, "HSE06-D3(BJ)": -0.89, "rev-vdW-DF2": -0.81, "RPBE": -0.34, "ωB97M-V": -0.87}], "agreement": {"margin": 0.03, "all methods but RPBE": {"on_each_member's_sign": {"agree": 3, "disagree": 0}, "on_each_pair's_order": {"agree": 2, "disagree": 0, "too_close_to_tell": 1}}, "all methods": {"on_each_member's_sign": {"agree": 2, "disagree": 0, "too_close_to_tell": 1}, "on_each_pair's_order": {"agree": 2, "disagree": 0, "too_close_to_tell": 1}}, "HSE06-D3(BJ) against r²SCAN+rVV10": {"on_each_member's_sign": {"agree": 3, "disagree": 0}, "on_each_pair's_order": {"agree": 2, "disagree": 0, "too_close_to_tell": 1}, "mean_difference": 0.0667, "mean_absolute_difference_as_percent_of_the_mean_size": 7.7, "mean_absolute_difference_in_changes_between_members_as_percent_of_their_mean_size": 36.8}, "rev-vdW-DF2 against r²SCAN+rVV10": {"on_each_member's_sign": {"agree": 3, "disagree": 0}, "on_each_pair's_order": {"agree": 2, "disagree": 0, "too_close_to_tell": 1}, "mean_difference": 0.137, "mean_absolute_difference_as_percent_of_the_mean_size": 15.8, "mean_absolute_difference_in_changes_between_members_as_percent_of_their_mean_size": 26.3}, "ωB97M-V against r²SCAN+rVV10": {"on_each_member's_sign": {"agree": 3, "disagree": 0}, "on_each_pair's_order": {"agree": 2, "disagree": 0, "too_close_to_tell": 1}, "mean_difference": 0.06, "mean_absolute_difference_as_percent_of_the_mean_size": 6.9, "mean_absolute_difference_in_changes_between_members_as_percent_of_their_mean_size": 0.0}, "RPBE against r²SCAN+rVV10": {"on_each_member's_sign": {"agree": 2, "disagree": 0, "too_close_to_tell": 1}, "on_each_pair's_order": {"agree": 2, "disagree": 0, "too_close_to_tell": 1}, "mean_difference": 0.633, "mean_absolute_difference_as_percent_of_the_mean_size": 73.1, "mean_absolute_difference_in_changes_between_members_as_percent_of_their_mean_size": 63.2}}}, {"quantity": "the reaction energy, in eV", "methods_and_checks": ["Plane-wave PAW DFT on slabs in the DFT code, with no zero-point terms. A learned potential proposed the structures, r²SCAN+rVV10 converged them, and any other method is a single point on those. This sort of step missed our check against measurements. Against 4 measured apparent activation energies, of silanes with silica's OH and of water with Al–CH₃, with zero-point terms added, r²SCAN+rVV10 was off by 0.27 eV on average (31% of their mean size), and too low in 2. On the same structures the error was 0.26 eV (30%) in HSE06-D3(BJ), 0.28 eV (33%) in rev-vdW-DF2, 0.48 eV (56%) in RPBE. Of 5 differences over 0.3 eV between those cases, r²SCAN+rVV10 had the right sign in 3, and was off by 0.45 eV (55%) on average. One reference was measured in supercritical CO₂, and one is our slope through two measured rates. No barrier of a metal precursor, or on a nitride, was checked. As a rough test of energies, one molecule's ligand exchanges in r²SCAN+rVV10 released this share of a whole cycle's measured heat, which includes the film's condensation: 72% for Al₂O₃. RPBE has no dispersion term, so can put a state that dispersion binds, as it does a large adsorbed molecule, far too high. The methods' agreement is therefore also counted without it."], "members": [{"member": "Hf", "note": "Its own record lists a doubt. Its barrier is out of a deeper well, in which a bond has already changed.", "r²SCAN+rVV10": -0.68, "HSE06-D3(BJ)": -0.63, "rev-vdW-DF2": -0.68, "RPBE": -1.12, "ωB97M-V": -0.67}, {"member": "Ti", "note": "Its own record lists a doubt.", "r²SCAN+rVV10": -0.73, "HSE06-D3(BJ)": -0.62, "rev-vdW-DF2": -0.69, "RPBE": -1.2, "ωB97M-V": -0.71}, {"member": "Zr", "note": "Its own record lists a doubt. Its barrier is out of a deeper well, in which a bond has already changed.", "r²SCAN+rVV10": -0.66, "HSE06-D3(BJ)": -0.62, "rev-vdW-DF2": -0.66, "RPBE": -1.1, "ωB97M-V": -0.67}], "agreement": {"margin": 0.03, "all methods but RPBE": {"on_each_member's_sign": {"agree": 3, "disagree": 0}, "on_each_pair's_order": {"agree": 0, "disagree": 0, "too_close_to_tell": 3}}, "all methods": {"on_each_member's_sign": {"agree": 3, "disagree": 0}, "on_each_pair's_order": {"agree": 0, "disagree": 0, "too_close_to_tell": 3}}, "HSE06-D3(BJ) against r²SCAN+rVV10": {"on_each_member's_sign": {"agree": 3, "disagree": 0}, "on_each_pair's_order": {"agree": 0, "disagree": 0, "too_close_to_tell": 3}, "mean_difference": 0.0667, "mean_absolute_difference_as_percent_of_the_mean_size": 9.7, "mean_absolute_difference_in_changes_between_members_as_percent_of_their_mean_size": 100.0}, "rev-vdW-DF2 against r²SCAN+rVV10": {"on_each_member's_sign": {"agree": 3, "disagree": 0}, "on_each_pair's_order": {"agree": 0, "disagree": 0, "too_close_to_tell": 3}, "mean_difference": 0.0133, "mean_absolute_difference_as_percent_of_the_mean_size": 1.9, "mean_absolute_difference_in_changes_between_members_as_percent_of_their_mean_size": 57.1}, "ωB97M-V against r²SCAN+rVV10": {"on_each_member's_sign": {"agree": 3, "disagree": 0}, "on_each_pair's_order": {"agree": 2, "disagree": 0, "too_close_to_tell": 1}, "mean_difference": 0.00667, "mean_absolute_difference_as_percent_of_the_mean_size": 1.9, "mean_absolute_difference_in_changes_between_members_as_percent_of_their_mean_size": 42.9}, "RPBE against r²SCAN+rVV10": {"on_each_member's_sign": {"agree": 3, "disagree": 0}, "on_each_pair's_order": {"agree": 2, "disagree": 0, "too_close_to_tell": 1}, "mean_difference": -0.45, "mean_absolute_difference_as_percent_of_the_mean_size": 65.2, "mean_absolute_difference_in_changes_between_members_as_percent_of_their_mean_size": 42.9}}}]}